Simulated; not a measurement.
{"step": "HBr* → Br* + H*", "face": "TiN(100)", "about": "Part of a network of reactions for the thermal atomic layer deposition of TiN on itself. The slab was cut from the crystal at rev-vdW-DF2's lattice (a = 4.230 Å), and is 6.4 Å thick, with its lowest 50% of atoms held and N and Ti outermost. In rev-vdW-DF2 it had the lowest surface energy of 6 endings with the film's own formula, of 6 low-index faces that aren't polar, each in its smallest cell. In rev-vdW-DF2's tests of this slab with Cl, CO and an adatom, a finer k-mesh than the energies' moved an energy of adsorption by up to 0.03 eV (1.4%), a wider cell (where the site was the same) by 0.010 eV (0.5%), and more held layers by 0.12 eV (6.2%), where the percentages are of those energies' mean size. Its low work function can bring the program's warning of density in the vacuum, but 7.5 Å more vacuum moved the energies of NH₃, NH₂ and Br by under 0.001 eV (0.1% of their binding). Vibrations are taken on a rigid slab, so by the reduced mass the stretch of a bond to one of its N, other than H's, can be a quarter or more too low.", "method": "Plane-wave PAW DFT in our DFT code. rev-vdW-DF2 made the structures and vibrations, from starts that learned potentials proposed, and r²SCAN+rVV10, optB88-vdW and RPBE are single points on those structures. optB88-vdW is close kin to rev-vdW-DF2, so their agreement shows little, and RPBE has no dispersion, so it binds large fragments too weakly. A star marks what is adsorbed. Each fragment is alone in its cell on a clean face, where a film that grows is crowded and rough. Energies are electronic, with no zero-point energy unless they say so. The slab is Ti48N48, with its lowest 48 atoms held, in a cell of 1.07 nm² by 25 Å, with a dipole correction. Its k-mesh is 2×2 shifted for structures and 3×3 for energies, which are extrapolated from a Gaussian smearing of 0.2 eV. Each energy had a search for lower electronic states. rev-vdW-DF2's also tested for a magnet, and the other methods have spin only where it found one. Wavenumbers are with the slab held still, so by the reduced mass the stretch of a bond to one of its atoms is too low, by up to about half where that atom is much the lighter. Reactants and products are each at their lowest found, and apart, from runs that aren't among those timed here. Free molecules and solids were relaxed in rev-vdW-DF2 too, in cells and meshes of their own, and each method has one cutoff for them and the slab. Atoms count as bonded within 1.22 times the sum of their covalent radii plus 0.1 Å, and hollows of different stacking aren't told apart.", "search": "The learned potential PET-MAD began 36 scans and 80 guesses with the bonds half made, and refined the lowest, which it also tried at 24 other places. Another learned potential climbed from 32 copies of the lowest tops. DFT tried 3 of the lowest paths, and a lower one may exist. Moves between sites and conformers are taken to be faster than the step. One calculator jumped between all these structures, which is the likely cause of any warning on its trajectory's energy.", "known_errors": ["Against 15 barriers of small molecules on Ru, Rh, Ir and NiAl, derived from measurements (three are those of functionals that match molecular beams, one of them RPBE), the mean absolute error was 0.41 eV (46% of the mean size) in rev-vdW-DF2, 0.50 (55%) in r²SCAN+rVV10, 0.35 (39%) in optB88-vdW and 0.16 (18%) in RPBE. On average rev-vdW-DF2 put the 7 from the gas 0.56 eV (77%) too low, the 5 splittings on the surface 0.29 eV (31%) too low and the 3 recombinations 0.28 eV (22%) too high. In rev-vdW-DF2, 29 differences between them of over 0.2 eV (0.87 on average) were 58% off, and 86% had the right sign. So rev-vdW-DF2 missed our pass mark (0.2 eV and 25%, with differences under 50% off and 85% right in sign). RPBE met it. Trends between faces are barely tested. No measured case had a halogen, a precursor or a large ligand, or was on Mo or a silicide.", "A random 162 steps were searched again on PET-MAD alone, about three times as hard and from another seed. In rev-vdW-DF2 its top was over 0.1 eV lower (about 14% of a typical barrier) in 24, and that much higher in 11. Only 10 of the lower ones were converged saddles that lead to the products, and those were at most 0.5 eV lower.", "As a test of the program alone, VASP made r²SCAN+rVV10 single points on the same structures for 1099 steps of smaller fragments without spin. Its barriers differed from our DFT code's by a mean 0.004 eV (0.6% of their mean size), and by at most 0.03."], "outcome": "In DFT a rough band between a minimum of the reactants and one of the products showed no saddle above both, so the top is the highest minimum on it.", "top_above_the_free_molecule_eV": {"rev-vdW-DF2": -0.3, "r²SCAN+rVV10": -0.35, "optB88-vdW": -0.35, "RPBE": 0.09, "range": "0.44 eV, 161% of their mean size (0.05 eV without RPBE)", "signs": "differ, but only by RPBE's"}, "rates": {"about": "By transition-state theory, at kT/h over the highest in free energy of the top and the two sides, with no tunnelling, diffusion or count of equivalent paths. Where two fragments meet, a constant is per site, and is to be multiplied by both coverages. The adsorbate's atoms vibrate harmonically on a rigid slab, with imaginary modes and those under 50 cm⁻¹ raised to that, which understates the entropy of what is loosely bound.", "°C": [200, 300, 400], "backward": {"rev-vdW-DF2_zero_point_change_to_the_top_eV": 0.01, "rev-vdW-DF2_prefactor_over_the_top_at_300_°C_per_s": "1.6e+14", "log10_rate_constant_per_s": {"rev-vdW-DF2": [0.6, 3.1, 4.9], "r²SCAN+rVV10": [-3.3, -0.2, 2.1], "optB88-vdW": [-0.8, 1.9, 3.9], "RPBE": [0.2, 2.7, 4.6], "range": [3.9, 3.3, 2.8], "range_without_RPBE": [3.9, 3.3, 2.8]}}}, "in_rev-vdW-DF2": {"apart": {"Br*": "Br to 1 Ti", "H*": "H to 1 Ti"}, "along_the_path": {"before": {"eV_against_the_top_on_the_structures_mesh": 0.0, "parting_Br1–H2_Å": 1.45, "bonded": "Br to 1 Ti"}, "top": {"eV_against_the_top_on_the_structures_mesh": 0.0, "parting_Br1–H2_Å": 1.45, "bonded": "Br to 1 Ti"}, "after": {"eV_against_the_top_on_the_structures_mesh": -1.02, "parting_Br1–H2_Å": 2.35, "bonded": "Br to 1 Ti; H to 1 N"}}, "at_the_top": {"bonds_to_the_slab_Å": {"Br1–Ti(s)": [2.96]}, "own_bonds_Å": {"Br1–H2": 1.45}, "bader_charge_e": -0.03, "bader_charges_e": {"Br1": -0.14, "H2": 0.12}, "work_function_eV": {"clean": 3.17, "with_it": 3.02}, "d_band_centre_of_the_bonded_atoms_when_clean_eV": 0.79, "largest_move_of_a_slab_atom_Å": 0.03, "wavenumbers_cm-1": "7i 32 63 66 285 2312", "structure_Å": "Br1 0.00 0.00 2.83; H2 -0.66 -1.22 3.27; Ti(s) -0.09 -0.13 -0.12"}}, "notes": ["HBr* has no energy, as it relaxed to Br* + H*.", "No barrier was sought between the gas and its adsorbed state."], "run_times": ["a search for a fragment's poses with the learned potential PET-MAD (98 atoms): 67 s on 16 vCPUs (AMD EPYC).", "a search for a step's saddles with the learned potential PET-MAD (98 atoms): 1,862 s on 16 vCPUs (AMD EPYC).", "rev-vdW-DF2 search for a saddle and its ends in our DFT code, with the learned potential PET-MAD choosing the steps, 2 runs (98 atoms): 113 to 861 s each on 16 vCPUs (AMD EPYC).", "rev-vdW-DF2 relaxation of a slab in our DFT code (96 atoms): 72 s on 16 vCPUs (Intel Xeon).", "rev-vdW-DF2 single point on a slab in our DFT code, with a search for lower electronic states, 3 runs (96 to 98 atoms): 53 to 928 s each on 16 vCPUs (AMD EPYC, Intel Xeon).", "r²SCAN+rVV10 single point on a slab in our DFT code, with a search for lower electronic states, 2 runs (96 to 98 atoms): 141 to 584 s each on 16 vCPUs (AMD EPYC, Intel Xeon).", "optB88-vdW single point on a slab in our DFT code, with a search for lower electronic states, 2 runs (96 to 98 atoms): 53 to 61 s each on 16 vCPUs (AMD EPYC).", "RPBE single point on a slab in our DFT code, with a search for lower electronic states, 2 runs (96 to 98 atoms): 48 to 125 s each on 16 vCPUs (Intel Xeon).", "searches for saddles and their ends with a learned potential, and not DFT (98 atoms): 23 s on one shared H100.", "rev-vdW-DF2 force constants of an adsorbate by finite differences in our DFT code (98 atoms): 148 s on 16 vCPUs (AMD EPYC)."]}